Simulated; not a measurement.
{"formula": "La4GeAsI2", "space_group": "P2/m", "property": "orbital make-up of the electronic states", "method": {"name": "r²SCAN+rVV10, with Löwdin's projections of the states", "program": "our DFT code", "known_error": "In our tests on 61 crystals, our DFT code and VASP agreed within 0.05 eV on a centre and 1 point on a share nine times in ten, but another choice of orbitals often changes a share by 10 to 60% of itself, and typically moves a centre by 0.1 eV, or by 0.3 for an early metal's d and 0.7 for a metal's p."}, "notes": ["Our DFT code projects the states on free atoms' orbitals, made orthogonal by Löwdin's method, and our own script averages over energy, so counts and shares are approximate.", "A shell's centre is the mean energy of the middle 80% of its filled states, over all its element's atoms, and its marks are the means around their 10% and 90% points. Its count includes its share of the bonds, so a formally empty shell has one too.", "Energies are from the Fermi level, and states are counted down to −12 eV, or −17 for La 5d, Ge 4s, Ge 4p, As 4s, As 4p and I 5p. A shell may have gaps between its marks, so its centre is a mean and needn't be a level. Weight in a distant band can pull a mark far out, and the centre too.", "Densities of states are of both spins, and are converged to about 5%, except beside narrow peaks and in dips. Those at the Fermi level are averaged over about 0.1 eV, so beside a steep edge they take in its tail.", "The rest of the states lies in shells that aren't named, such as most elements' outer s, or in no orbital, as between the atoms. Most metals' empty p shells aren't projected on, so their neighbours' counts and shares take in part of that weight.", "The d shell of La is wide enough to take in part of the neighbours' states, so its weight in the filled states and at the Fermi level can be too high.", "The f shell of La is empty in the free atom, so its count is mixed in from other states, and its weight in the filled states and at the Fermi level depends much on the projection.", "These states are calculated without spin–orbit coupling, which would split I 5p."], "values": {"filled_shells": {"La 5d": {"electrons_per_atom": 2.2, "centre_eV": -2.45, "lower_mark_eV": -7.5, "upper_mark_eV": -0.3}, "La 4f": {"electrons_per_atom": 0.1, "centre_eV": -2.04, "lower_mark_eV": -5.8, "upper_mark_eV": -0.2}, "Ge 4s": {"electrons_per_atom": 1.3, "centre_eV": -7.87, "lower_mark_eV": -8.0, "upper_mark_eV": -7.4}, "Ge 4p": {"electrons_per_atom": 2.9, "centre_eV": -1.69, "lower_mark_eV": -2.2, "upper_mark_eV": -1.4}, "As 4s": {"electrons_per_atom": 1.4, "centre_eV": -10.7, "lower_mark_eV": -10.8, "upper_mark_eV": -10.6}, "As 4p": {"electrons_per_atom": 3.7, "centre_eV": -2.87, "lower_mark_eV": -3.2, "upper_mark_eV": -2.4}, "I 5p": {"electrons_per_atom": 5.2, "centre_eV": -5.53, "lower_mark_eV": -6.1, "upper_mark_eV": -4.8}}, "states_at_the_fermi_level_per_eV_per_atom": 0.49, "mean_states_per_eV_per_atom_in_ranges_from_the_fermi_level": {"−1.5 to 0 eV": 0.34, "−0.3 to 0 eV": 0.46, "0 to 0.3 eV": 0.46, "0 to 1.5 eV": 1.14}, "shares_at_the_fermi_level_percent": {"La 5d": 80, "La 4f": 10, "I 5p": 2, "Ge 4p": 2, "As 4p": 1, "the rest": 5}, "states_at_the_fermi_level_per_eV_per_atom_of_its_element": {"La 5d": 0.78, "La 4f": 0.099, "Ge 4s": 0.002, "Ge 4p": 0.078, "As 4s": 0.001, "As 4p": 0.04, "I 5p": 0.044}}, "structure": {"cell": {"a": 7.643, "b": 4.412, "c": 8.139, "beta": 108.23}, "sites": [["La", "2m", 0.2652, 0, 0.7982], ["La", "2n", 0.2335, 0.5, 0.2031], ["Ge", "1a", 0, 0, 0], ["As", "1e", 0.5, 0.5, 0], ["I", "1f", 0, 0.5, 0.5], ["I", "1g", 0.5, 0, 0.5]], "relaxed_in": "r²SCAN+rVV10", "starting_structure": "a calculated one from the Alexandria database"}, "ground_state": {"method": "r²SCAN+rVV10", "program": "our DFT code", "energy_above_hull_meV_per_atom": 1, "magnetic_order": "none"}, "notes_on_the_results": {"notes": ["Within 1.5 eV of the Fermi level the density of states, per eV and atom and averaged over about 0.1 eV, is highest (4.54) at the upper end of that range. Within 1.5 eV of the Fermi level it is lowest (0.059) at −1.15 eV."]}, "run_times": {"this_property": ["Our DFT code, r²SCAN+rVV10 single point with density of states (8 atoms, 200 k-points, 1,215-point k-mesh for the density of states): 1.8 min on 16 vCPUs (Intel Xeon)."]}}